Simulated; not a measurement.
{"formula": "CaTeO3", "space_group": "P2_1/c", "property": "spin–orbit splittings at the band edges", "method": {"name": "r²SCAN with spin–orbit coupling", "program": "dft", "known_error": "In our tests on 11 semiconductors with no atom heavier than tellurium, r²SCAN's split-off energies were typically 5% under the measured ones (in Carrier and Wei, arXiv:cond-mat/0403409), while its gaps are usually too narrow, and its spin splittings have had only one test against measurement (Sakano et al., arXiv:1205.3005)."}, "notes": ["The bands, and so the gap, were made self-consistent with spin–orbit coupling, with no atom moved.", "The crystal has an inversion, which with time reversal keeps every level twofold, so no band's spins are split.", "The remaining notes are on the crystal's structure and ground state.", "A real form can lie above another if it is made at high pressure or temperature. DFT can also misrank two forms, as r²SCAN puts rutile above anatase, and hcp Co above bcc.", "The gap in r²SCAN is typically 20 to 30% too narrow, by our tests."], "caution": "The crystal's structure or ground state is in some doubt; see the notes after the results.", "values": {"r²SCAN_gap_without_the_coupling_eV": 3.6, "r²SCAN_gap_with_the_coupling_eV": 3.6, "valence_top_at": "Γ", "conduction_bottom_at": "Γ", "valence_spin_splitting_meV": 0, "valence_spin_splitting_coefficient_α_eV_Å": 0, "conduction_spin_splitting_meV": 0, "conduction_spin_splitting_coefficient_α_eV_Å": 0}, "structure": {"cell": {"a": 8.51, "b": 5.687, "c": 22.642, "beta": 110.7}, "sites": [["Ca", "4e", 0.0046, 0.1551, 0.3163], ["Ca", "4e", 0.021, 0.2304, 0.0587], ["Ca", "4e", 0.2963, 0.1709, 0.2237], ["Te", "4e", 0.2566, 0.6618, 0.336], ["Te", "4e", 0.3093, 0.2467, 0.4875], ["Te", "4e", 0.3263, 0.7329, 0.1255], ["O", "4e", 0.0771, 0.7405, 0.8589], ["O", "4e", 0.1473, 0.5846, 0.6292], ["O", "4e", 0.154, 0.0707, 0.7757], ["O", "4e", 0.193, 0.0082, 0.0082], ["O", "4e", 0.1631, 0.0216, 0.4976], ["O", "4e", 0.2079, 0.6023, 0.7744], ["O", "4e", 0.2367, 0.046, 0.6454], ["O", "4e", 0.245, 0.2753, 0.4006], ["O", "4e", 0.4689, 0.6582, 0.7046]], "relaxed_in": "r²SCAN", "starting_structure": "a measured one from the Crystallography Open Database"}, "ground_state": {"method": "r²SCAN", "program": "dft", "energy_above_hull_meV_per_atom": 15, "magnetic_order": "none"}, "notes_on_the_results": {"notes": ["Without the coupling, neither edge is a threefold level that lies clear of the other bands, so no split-off energy is given.", "The remaining notes are on the crystal's structure and ground state.", "The crystal lies 15 meV per atom above another structure of this formula, in space group P4_3."]}, "run_times": {"this_property": ["r²SCAN+SOC single point with band energies (60 atoms, 12 k-points, with a search for the band edges over many further k-points): 92 s on 16 vCPUs (AMD EPYC)."]}}